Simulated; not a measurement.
{"formula": "La2Ti2O7", "space_group": "Cmc2_1", "property": "Seebeck coefficient against doping and temperature", "of": {"carriers": "holes"}, "method": {"name": "Boltzmann equation at a constant relaxation time, on HSE06's bands with spin–orbit coupling, as our own script fitted them to its levels and r²SCAN's", "program": "The DFT code and BoltzTraP2 26.3.1", "known_error": "In our only tests with gaps over 1 eV in r²SCAN, on three oxides and TiCoSb, whose gaps reach 2.2 eV, it fell short of all 14 measured coefficients, typically by a third. Our checks add no k-points between the lines that a note describes, so a value can occasionally be off by several times what they show, above all where many bands cross near an edge, as in a supercell."}, "notes": ["Each mass is that of one parabolic band with as many holes and the same conductivity or Seebeck coefficient.", "While one sign of carrier conducts, the coefficient depends on how the relaxation time changes with energy, and not on its length. The second set of values has scattering in proportion to the density of states, which in doped crystals missed measurements by more, nearly always falling short, and sometimes had the wrong sign.", "Doping only moves the Fermi level in the static crystal's bands, which is crude at 10²¹ per cm³. Phonon drag and polarons are left out, and whether the crystal can be so doped or so heated isn't calculated.", "The remaining notes are on the crystal's structure and ground state.", "A real form can lie above another if it is made at high pressure or temperature. DFT can also misrank two forms, as r²SCAN puts rutile above anatase, and hcp Co above bcc.", "In a wide-gap oxide of Ti, V, Nb, Ta, Mo or W, the gap in r²SCAN is typically 0 to 15% below the measured edge of absorption, by our tests."], "caution": "Some of these results are doubtful; see the notes after them.", "structure": {"cell": {"a": 3.908, "b": 25.593, "c": 5.582}, "sites": [["La", "4a", 0, 0.0525, 0], ["La", "4a", 0, 0.2022, 0.417], ["Ti", "4a", 0, 0.337, 0.4581], ["Ti", "4a", 0, 0.4392, 0.9973], ["O", "4a", 0, 0.0497, 0.5272], ["O", "4a", 0, 0.1535, 1], ["O", "4a", 0, 0.2805, 0.6734], ["O", "4a", 0, 0.2976, 0.1935], ["O", "4a", 0, 0.383, 0.8091], ["O", "4a", 0, 0.4077, 0.3168], ["O", "4a", 0, 0.4889, 0.7371]], "relaxed_in": "r²SCAN", "starting_structure": "a calculated one from the Materials Project"}, "values": {"net_doping_per_cm3": [1e+18, 1e+19, 1e+20, 1e+21], "seebeck_coefficient_microvolt_per_K": {"300 K": [702, 503, 305, 109], "600 K": [772, 574, 376, 184], "900 K": [823, 624, 426, 233]}, "seebeck_coefficient_with_scattering_by_density_of_states_microvolt_per_K": {"300 K": [692, 494, 294, 86], "600 K": [738, 540, 341, 141], "900 K": [779, 581, 383, 186]}, "seebeck_coefficient_by_axis_microvolt_per_K": {"a": {"300 K": [701, 502, 303, 104], "600 K": [761, 563, 365, 170], "900 K": [806, 608, 410, 215]}, "b": {"300 K": [null, null, null, null], "600 K": [null, null, null, null], "900 K": [null, null, null, null]}, "c": {"300 K": [700, 502, 305, 130], "600 K": [816, 618, 421, 237], "900 K": [874, 676, 478, 284]}}, "conductivity_over_relaxation_time_1e18_per_ohm_m_s": {"300 K": [0.007, 0.07, 0.69, 5.9], "600 K": [0.005, 0.05, 0.5, 4.4], "900 K": [0.0037, 0.037, 0.37, 3.4]}, "conductivity_over_relaxation_time_by_axis_1e18_per_ohm_m_s": {"a": {"300 K": [0.019, 0.19, 1.8, 16], "600 K": [0.013, 0.13, 1.3, 11], "900 K": [0.0089, 0.089, 0.88, 8.0]}, "b": {"300 K": [null, null, null, null], "600 K": [null, null, null, null], "900 K": [null, null, null, null]}, "c": {"300 K": [0.0022, 0.022, 0.22, 1.8], "600 K": [0.0019, 0.019, 0.19, 1.8], "900 K": [0.0018, 0.018, 0.18, 1.8]}}, "fermi_level_below_the_valence_band_top_eV": {"300 K": [-0.16, -0.1, -0.04, 0.04], "600 K": [-0.37, -0.25, -0.13, 0.0], "900 K": [-0.6, -0.43, -0.25, -0.06]}, "conductivity_mass_in_electron_masses": {"300 K": [4.0, 4.0, 4.1, 4.7], "600 K": [5.6, 5.6, 5.7, 6.4], "900 K": [7.5, 7.5, 7.6, 8.2]}, "seebeck_mass_in_electron_masses": {"300 K": [5.0, 5.0, 4.9, 4.0], "600 K": [4.3, 4.3, 4.3, 4.2], "900 K": [4.3, 4.3, 4.3, 4.2]}, "highest_power_factor_over_relaxation_time_1e10_W_per_m_K2_s": {"300 K": 9.0, "600 K": 15, "900 K": 19}, "doping_at_that_power_factor_per_cm3": {"300 K": 4e+20, "600 K": 1e+21, "900 K": 1e+21}, "seebeck_coefficient_at_that_power_factor_microvolt_per_K": {"300 K": 185, "600 K": 184, "900 K": 233}, "gap_of_these_bands_eV": 4.44}, "ground_state": {"method": "r²SCAN", "program": "dft", "energy_above_hull_meV_per_atom": 7, "magnetic_order": "none"}, "notes_on_the_results": {"notes": ["The bands are r²SCAN's, corrected by a fit to HSE06's own levels at 36 k-points. Near the edges the fit misses a point that is left out of it by about 4 meV, on average.", "The bands have a gap of 4.44 eV, against a gap of 3.29 eV in r²SCAN with spin–orbit coupling. HSE06 places f bands only roughly, so these results would be unreliable if the narrow f bands of La lay near a band edge, which this calculation doesn't tell.", "The sums count the calculated bands' states within 1.2 eV of the band edges, with BoltzTraP2's limit on the Fermi function's argument (fd._FD_XMAX) set to 60. For the second set, our script finds the mean squared velocity at each energy in bins of 0.005 meV, on up to eight randomly shifted k-meshes.", "BoltzTraP2 interpolated the bands from 486 k-points that symmetry leaves distinct, and misses further points near the edges by about 1 meV. The crystal's lattice planes lie up to 12.8 Å apart, so each k-point near a band edge was put on a line of 16 across the zone, at right angles to those planes. As a check, the sums were repeated with lines of half as many, and with a Fourier series that is smoother from one line to the next, each time with other random shifts. That changes the given tables of Seebeck coefficients and conductivities by 4% or less, with a coefficient's size taken as at least 86 μV/K and at most 500. Any that it changes by over 5%, or doesn't give, is null, as is an axis's coefficient wherever its conductivity is. So is any mass or power factor that rests on one, or itself changes by over 10%, or whose best doping isn't settled. The values along an axis are null wherever it conducts under 2% as well as the best, since the fit's errors of a few meV can exceed the bands' own dispersion along it.", "The values without an axis are for grains of all orientations side by side. It can conduct under 5% as well along b as it does at best, so the coefficient there is of little use.", "The highest power factor is sought among the dopings of 10¹⁷ to 10²¹ per cm³ that give the coefficient the carriers' own sign, and leave the Fermi level within 0.5 eV of the gap. At 600 and 900 K it is still rising at one of those limits.", "The remaining notes are on the crystal's structure and ground state.", "The crystal lies 7 meV per atom above another structure of this formula, a measured one (COD 1001022) in space group P2_1."]}, "run_times": {"this_property": ["r²SCAN+SOC single point with band energies, 10 runs (22 atoms, 40 k-points): from 28 s (bands at 8 k-points) to 3.3 min (bands at 76 k-points) on 16 vCPUs, summing to 15 min.", "Gaussian-process model of a hybrid's correction to the bands, 3 runs: 2 s each on 4 vCPUs (AMD EPYC), summing to 6 s.", "HSE06+SOC single point with band energies, 3 runs (22 atoms, 15 k-points, light settings): from 2.9 min (bands at 9 k-points) to 3.1 min (bands at 12 k-points) on 32 vCPUs (AMD EPYC), summing to 8.9 min.", "BoltzTraP2, band interpolation and Boltzmann transport, 3 runs (22 atoms, 46 bands): from 57 s (272 irreducible k-points) to 96 s (486 irreducible k-points) on 4 vCPUs (AMD EPYC), summing to 3.8 min.", "Together these used 8.9 vCPU-hours."]}}